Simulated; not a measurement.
{"formula": "Na2Sb5O3(SCN)2F9", "space_group": "P-1", "property": "effective masses", "method": {"name": "r²SCAN+rVV10 without spin–orbit coupling or phonons, as the bare bands' conductivity masses, averaged over each edge's carriers at 300 K", "program": "The DFT code and BoltzTraP2 26.3.1"}, "notes": ["A carrier's mass is the harmonic mean over directions.", "The distance to the next band is the least at one k-point, among the states within 0.1 eV of the edge.", "Spin–orbit coupling on its heavy atoms can change the masses markedly.", "Values are capped at 50 mₑ. A heavier mass is only rough, and the interpolation's noise can make it far too light.", "Coordinates of k are in the reciprocal axes of the conventional cell.", "The remaining notes are on the crystal's structure and ground state.", "The gap in r²SCAN+rVV10 is typically 20 to 30% too narrow, by our tests."], "caution": "Some of these results are doubtful; see the notes after them.", "values": {"electron_mass_mₑ": 4.4, "electron_masses_by_direction_mₑ": {"at 12° from b": 2.2, "at 16° from the normal to the bc plane": 5.7, "at 16° from c": 23}, "electron_mass_within_layers_mₑ": 3.2, "electron_density_of_states_mass_mₑ": 6.4, "effective_density_of_conduction_states_at_300_K_per_cm3": 4.1e+20, "conduction_bottom_at": "near k = (0.22, 0.42, 0.16)", "distance_to_the_next_conduction_band_eV": 0.01, "hole_mass_mₑ": 3.5, "hole_masses_by_direction_mₑ": {"at 23° from a": 2.0, "at 8° from [1−10]": 2.8, "normal to the ab plane": "over 50"}, "hole_mass_within_layers_mₑ": 2.4, "hole_density_of_states_mass_mₑ": 5.8, "effective_density_of_valence_states_at_300_K_per_cm3": 3.5e+20, "valence_top_at": "near k = (−0.19, 0.24, 0.46)", "distance_to_the_next_valence_band_eV": 0.11}, "structure": {"cell": {"a": 6.926, "b": 9.351, "c": 13.028, "alpha": 74.77, "beta": 79.04, "gamma": 82.22}, "sites": [["Na", "2i", 0.1129, 0.2783, 0.0329], ["Na", "2i", 0.3287, 0.8536, 0.0777], ["Sb", "2i", 0.0339, 0.4325, 0.7655], ["Sb", "2i", 0.2273, 0.0785, 0.2945], ["Sb", "2i", 0.295, 0.0458, 0.7733], ["Sb", "2i", 0.4446, 0.6419, 0.882], ["Sb", "2i", 0.4528, 0.6566, 0.3576], ["C", "2i", 0.0426, 0.286, 0.5458], ["C", "2i", 0.2618, 0.7361, 0.6243], ["O", "2i", 0.2732, 0.2998, 0.7311], ["O", "2i", 0.4419, 0.8779, 0.3052], ["O", "2i", 0.5056, 0.8598, 0.7728], ["N", "2i", 0.0994, 0.7282, 0.3868], ["N", "2i", 0.2661, 0.6069, 0.6669], ["S", "2i", 0.2631, 0.9104, 0.566], ["S", "2i", 0.2452, 0.3019, 0.46], ["F", "2i", 0.0275, 0.7594, 0.1196], ["F", "2i", 0.1298, 0.4766, 0.8858], ["F", "2i", 0.1494, 0.2889, 0.205], ["F", "2i", 0.1809, 0.0298, 0.162], ["F", "2i", 0.1983, 0.7801, 0.9029], ["F", "2i", 0.3059, 0.5367, 0.0344], ["F", "2i", 0.3633, 0.0523, 0.913], ["F", "2i", 0.3832, 0.6435, 0.222], ["F", "2i", 0.4473, 0.2642, 0.0246]], "relaxed_in": "r²SCAN+rVV10", "starting_structure": "a calculated one from the Materials Project"}, "ground_state": {"method": "r²SCAN+rVV10", "program": "dft", "energy_above_hull_meV_per_atom": 78, "magnetic_order": "none"}, "notes_on_the_results": {"notes": ["Holes, whose edge lies at a point near k = (−0.19, 0.24, 0.46): 2.02 mₑ at 23° from a, 2.81 at 8° from [1−10] and 460 normal to the ab plane, with a harmonic mean of 3.52. Within the layers the mass runs from 2.02 mₑ at 23° from a to 2.81 at 8° from [1−10], with a harmonic mean of 2.35. Their density-of-states mass, with all bands and valleys, is 5.78 mₑ. At the edge's own wavevector, the next band lies 0.34 eV lower. Among the states within 0.1 eV of the edge, that vertical distance falls to about 0.11 eV."], "on_the_method": {"known_error": "We have no test on bands as narrow as its electrons' and holes', whose masses depend strongly on the functional, and whose real carriers often hop as small polarons."}}, "run_times": {"this_property": ["r²SCAN+rVV10 single point with band energies, 7 runs (50 atoms, 18 k-points): from 12 s (bands at 2 k-points) to 2.2 min (bands at 320 k-points) on 16 vCPUs, summing to 8.8 min.", "BoltzTraP2, band interpolation and Boltzmann transport (50 atoms, 11 bands, 597 irreducible k-points): 19 s on 4 vCPUs (Intel Xeon).", "Together these used 2.4 vCPU-hours."]}}